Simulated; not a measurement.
{"formula": "Mg3Zr12Ti", "space_group": "P4/mmm", "property": "orbital make-up of the electronic states", "method": {"name": "r²SCAN, with Löwdin's projections of the states", "program": "our DFT code", "known_error": "In our tests on 61 crystals, our DFT code and VASP agreed within 0.05 eV on a centre and 1 point on a share nine times in ten, but another choice of orbitals often changes a share by 10 to 60% of itself, and typically moves a centre by 0.1 eV, or by 0.3 for an early metal's d and 0.7 for a metal's p."}, "notes": ["Our DFT code projects the states on free atoms' orbitals, made orthogonal by Löwdin's method, and our own script averages over energy, so counts and shares are approximate.", "A shell's centre is the mean energy of the middle 80% of its filled states, over all its element's atoms, and its marks are the means around their 10% and 90% points. Its count includes its share of the bonds, so a formally empty shell has one too.", "Energies are from the Fermi level, and states are counted down to −17 eV. A shell may have gaps between its marks, so its centre is a mean and needn't be a level. Weight in a distant band can pull a mark far out, and the centre too.", "Densities of states are of both spins, and are converged to about 5%, except beside narrow peaks and in dips. Those at the Fermi level are averaged over about 0.1 eV, so beside a steep edge they take in its tail.", "The rest of the states lies in shells that aren't named, such as most elements' outer s, or in no orbital, as between the atoms. Most metals' empty p shells aren't projected on, so their neighbours' counts and shares take in part of that weight."], "structure": {"cell": {"a": 4.478, "c": 17.84}, "sites": [["Mg", "1a", 0, 0, 0], ["Mg", "2g", 0, 0, 0.2508], ["Zr", "1c", 0.5, 0.5, 0], ["Zr", "1d", 0.5, 0.5, 0.5], ["Zr", "2h", 0.5, 0.5, 0.2488], ["Zr", "4i", 0, 0.5, 0.1259], ["Zr", "4i", 0, 0.5, 0.3793], ["Ti", "1b", 0, 0, 0.5]], "relaxed_in": "r²SCAN", "starting_structure": "a calculated one from the Alexandria database"}, "values": {"filled_shells": {"Zr 4d": {"electrons_per_atom": 3.3, "centre_eV": -1.27, "lower_mark_eV": -2.7, "upper_mark_eV": -0.3}, "Ti 3d": {"electrons_per_atom": 2.7, "centre_eV": -1.2, "lower_mark_eV": -2.3, "upper_mark_eV": -0.3}}, "states_at_the_fermi_level_per_eV_per_atom": 1.09, "mean_states_per_eV_per_atom_in_ranges_from_the_fermi_level": {"−1.5 to 0 eV": 1.27, "−0.3 to 0 eV": 1.05, "0 to 0.3 eV": 1.0, "0 to 1.5 eV": 1.15}, "shares_at_the_fermi_level_percent": {"Zr 4d": 76, "Ti 3d": 5, "the rest": 19}, "states_at_the_fermi_level_per_eV_per_atom_of_its_element": {"Zr 4d": 1.11, "Ti 3d": 0.93}}, "ground_state": {"method": "r²SCAN", "program": "our DFT code", "energy_above_hull_meV_per_atom": 60, "magnetic_order": "none"}, "notes_on_the_results": {"notes": ["Within 1.5 eV of the Fermi level the density of states, per eV and atom and averaged over about 0.1 eV, is highest (1.62) at −1.35 eV. It stays above half of that from −1.53 to +1.48 eV, which reaches beyond those 1.5 eV. Within 1.5 eV of the Fermi level it is lowest (0.78) at the upper end of that range."]}, "run_times": {"this_property": ["Our DFT code, r²SCAN single point with density of states (16 atoms, 192 k-points, 900-point k-mesh for the density of states): 38 s on 16 vCPUs (AMD EPYC)."]}}